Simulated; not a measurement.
{"formula": "BaZn(SeO3)2", "space_group": "P2_1/c", "property": "large polarons", "method": {"name": "r²SCAN, by Fröhlich's model and Feynman's solution of it, from the band masses, the Born charges and the vibrations at Γ", "program": "dft", "known_error": "In our tests on six simple semiconductors and halides, the electrons' coupling lay within 20% of the value that follows from measurements in five (listed by Devreese, arXiv:cond-mat/0004497) and was half of it in CuCl (whose measured phonon we took from memory), and holes, edges of d or f bands and compounds of Pb, Bi or Po weren't tested."}, "notes": ["Spin–orbit coupling is left out. Where an edge is made of the levels of Se, other than s levels, it can change that carrier's mass severalfold, and the other values change with the mass.", "Masses are in electron masses, at the polar phonons' energy from each band edge, and α is the Fröhlich coupling. The model leaves out short-range forces, which can trap a carrier whatever its α.", "Here k is in the reciprocal vectors of the cell that is given.", "The remaining notes are on the crystal's structure and ground state.", "The gap in r²SCAN is typically 20 to 30% too narrow, by our tests."], "caution": "The crystal's structure or ground state is in some doubt; see the notes after the results.", "values": {"electron_frohlich_coupling": 6.41, "electron_polaron_binding_meV": null, "electron_polaron_mass_m_e": null, "hole_frohlich_coupling": null, "hole_polaron_binding_meV": null, "hole_polaron_mass_m_e": null, "mean_longitudinal_polar_phonon_meV": 36}, "structure": {"cell": {"a": 5.552, "b": 16.6, "c": 8.53, "beta": 123.26}, "sites": [["Ba", "4e", 0.0237, 0.2186, 0.1482], ["Zn", "4e", 0.2616, 0.0806, 0.9044], ["Se", "4e", 0.2852, 0.5661, 0.1701], ["Se", "4e", 0.4508, 0.6326, 0.8362], ["O", "4e", 0.0849, 0.6491, 0.6904], ["O", "4e", 0.1079, 0.6533, 0.1036], ["O", "4e", 0.191, 0.5298, 0.3184], ["O", "4e", 0.3667, 0.0928, 0.1638], ["O", "4e", 0.4548, 0.2179, 0.5408], ["O", "4e", 0.4563, 0.1521, 0.8225]], "relaxed_in": "r²SCAN", "starting_structure": "a calculated one from the Materials Project"}, "ground_state": {"method": "r²SCAN", "program": "dft", "energy_above_hull_meV_per_atom": 0, "magnetic_order": "none"}, "notes_on_the_results": {"notes": ["ε∞ is 3.14 and ε₀ is 8.90, and 1/ε∞ − 1/ε₀, as a mean over directions, is 0.202. The longitudinal polar modes that screen most lie between 13 and 99 meV. One mean stands for them only roughly.", "Electrons, at a point near k = (0.26, 0, −0.6): the conductivity mass is 2.3, and α uses ⟨√m⟩² = 2.3. Summed over the polar modes, α is 6.41, and with a mean phonon of 36 meV the length √(ħ/2mω) is 6.8 Å. The polaron is bound by 262 meV, and its mass is 25. With the band's anisotropy, the coupling adds to the polaron's mass, to first order, as α = 7.21 would in a round band. By direction and band, the masses run from about 1.1 to 4.7 or more, so one mass stands for them only roughly. The polaron's binding and mass count as no value, since so strongly coupled a carrier may well trap itself and hop, which a large polaron's model doesn't describe.", "Holes, at a point near k = (0.41, 0.08, −0.36): the conductivity mass is 5.7, and α uses ⟨√m⟩² = 7.3, over 2 bands. Summed over the polar modes, α is 11.09, and with a mean phonon of 37 meV the length √(ħ/2mω) is 3.8 Å. The polaron is bound by 581 meV, and its mass is 2000. With the band's anisotropy, the coupling adds to the polaron's mass, to first order, as α = 16.22 would in a round band. The bands' mixing, which is left out, would make the polaron heavier. By direction and band, the masses run from about 2.3 to 78 or more, so one mass stands for them only roughly. The polaron's binding and mass are unsure, since so strongly coupled a carrier may well trap itself and hop, which a large polaron's model doesn't describe. None of these numbers for the holes counts as a value, since in some directions their band turns back short of the energy at which its mass is fitted, so that the fitted masses jump from one direction to the next.", "Each band within 0.12 eV of an edge is calculated out to 0.4 Å⁻¹ from it, and interpolated smoothly between the calculated directions. The conductivity mass is from the carriers' mean squared speed in those bands, by Boltzmann's weights. Their kT is set to two fifths of the phonons' energy, so that a parabolic band's current would be carried at that energy.", "For the coupling and the range of masses, a band is taken as a parabola in each direction, which understates α and the polaron's mass where it flattens further out. Where it doesn't reach the phonons' energy, the parabola is fitted where it comes nearest to that, and is rough. In the coupling, a split-off band counts by its Boltzmann factor at 300 K, or is left out if it's over 0.04 eV away and flat in some direction. A polaron's mass is the conductivity mass times the factor that Feynman's whole solution gives for the ellipsoid that best fits its band.", "The remaining notes are on the crystal's structure and ground state.", "Learned potentials relaxed some other structures of this formula and put them higher, and DFT didn't calculate them, so one may still be lower."]}, "run_times": {"this_property": ["r²SCAN DFPT Γ-point phonons, permittivity and Born charges with their ground state (40 atoms, 16 k-points, further k-points of its own for the field's response): 3.1 min on 16 vCPUs (AMD EPYC).", "r²SCAN single point with band energies, 2 runs (40 atoms, 16 k-points): 77 s (bands at 197 k-points) and 2.0 min (bands at 393 k-points) on 16 vCPUs (AMD EPYC).", "r²SCAN single point with band energies, 2 runs (40 atoms, 16 k-points, bands at 1 k-point): 21 to 24 s each on 4 vCPUs (AMD EPYC).", "Together these used 1.7 vCPU-hours."]}}